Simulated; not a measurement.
{"formula": "Ag2PdCl6", "space_group": "Pnnm", "property": "relaxed structure and formation energy", "method": {"name": "r²SCAN", "program": "dft", "known_error": "On oxides and halides in our tests, it missed measured formation enthalpies by 0.07 eV per atom and volumes by 1% on average. Its competing phases and elements may have used any of our builds. Put on one zero, their energies agreed within 0.13 meV per atom in nine of ten, but about one magnetic run in fifty ended in another state."}, "notes": ["A learned potential took the relaxation's first steps, and DFT finished it. No distortion of lower symmetry was looked for, except any that an order of spins or orbitals brings, so the crystal may be unstable against one.", "The hull is built from a list of measured and predicted phases of these elements, in the same method. Most of those were relaxed by a learned potential and then loosely by DFT, which in a few left the potential's cell as it was.", "In our tests the cohesive energies of 22 transition metals missed by 0.4 eV per atom on average, and a compound carries its elements' errors in proportion.", "A label such as Cl1 counts that element's sites, in the structure's order.", "The formation energy is relative to fcc Ag, fcc Pd (ferromagnetic in r²SCAN, unlike the real metal; the moments lower that metal by about 10 meV per Pd atom) and Cl₂ molecules.", "Our list of phases has no other structure of this formula, so none was compared.", "r²SCAN puts Cu's and Ag's filled d levels too high, so such a compound's gap is typically 1 to 2 eV too narrow, and can close."], "caution": "Some of these results are doubtful; see the notes after them.", "values": {"formation_energy_eV_per_atom": -0.628, "energy_above_hull_meV_per_atom": 0, "cohesive_energy_eV_per_atom": 2.59, "band_gap_eV": 0.65, "gap_is_direct": false, "least_direct_gap_eV": 0.68, "density_g_per_cm3": 4.06, "volume_Å3_per_atom": 24.28, "magnetic_order": "none", "dimensions_of_bonding": 3, "is_polar": false, "nearest_neighbours_Å": {"Pd–Cl": 2.34, "Ag–Cl": 2.61}, "neighbours": {"Ag": "6 Cl (2 at 2.61, 2 at 2.73 and 2 at 2.75 Å) [AgCl₆ octahedron, angles 74 to 96°]", "Pd": "6 Cl (2 at 2.34 and 4 at 2.36 Å) [PdCl₆ octahedron]", "Cl1": "1 Pd at 2.34 Å and 2 Ag at 2.75 Å", "Cl2": "1 Pd at 2.36 Å and 2 Ag at 2.61 and 2.73 Å"}, "shortest_distances_of_other_pairs_Å": {"Ag–Pd": 3.87}, "lowest_mixture_of_other_formulas": [{"formula": "PdCl3", "space_group": "C2/c", "share_of_atoms": 0.444, "formation_energy_eV_per_atom": -0.596, "structure_is_by_analogy": true}, {"formula": "Ag3Cl5", "space_group": "C2/m", "share_of_atoms": 0.296, "formation_energy_eV_per_atom": -0.584, "structure_is_by_analogy": true}, {"formula": "Ag3Cl4", "space_group": "P-1", "share_of_atoms": 0.259, "formation_energy_eV_per_atom": -0.626, "structure_is_by_analogy": true}], "energy_above_that_mixture_meV_per_atom": -28}, "structure": {"cell": {"a": 6.094, "b": 6.604, "c": 10.859}, "sites": [["Ag", "4e", 0, 0, 0.1851], ["Pd", "2c", 0, 0.5, 0], ["Cl", "4g", 0.2137, 0.2062, 0], ["Cl", "8h", 0.224, 0.6464, 0.1538]], "relaxed_in": "r²SCAN", "before_relaxation": {"source": "a calculated one from the Open Quantum Materials Database", "space_group": "Pnnm", "cell": {"a": 6.116, "b": 6.666, "c": 10.945}, "sites": [["Ag", "4e", 0, 0, 0.1856], ["Pd", "2c", 0, 0.5, 0], ["Cl", "4g", 0.2116, 0.2056, 0], ["Cl", "8h", 0.2241, 0.647, 0.1541]]}}, "notes_on_the_results": {"notes": ["With a gap as narrow as this crystal's, r²SCAN can put the wrong valley lowest, as it does in Ge.", "Through its 6 Cl, Ag shares edges with 1 Ag and 2 Pd, and corners with 4 Ag (Ag–Cl–Ag 124°) and 2 Pd. Through its 6 Cl, Pd shares edges with 4 Ag, and corners with 4 Ag.", "The relaxed crystal is itself among the listed phases, one from OQMD.", "No lower state came from starting with parallel or opposed spins.", "The band gap is indirect, from a point near k = (0.28, 0, 0) to a point near k = (0.43, 0, 0.33). At their nearest, the two edges' k-points lie 0.24 Å⁻¹ apart. The least direct gap lies at a point near k = (0.38, 0.07, 0.33). Here k is in the reciprocal axes of the conventional cell."]}, "run_times": {"relaxation_and_ground_state": ["The learned potential PET-MAD, first guess at the structure, which DFT may not use (18 atoms): 11 s on 4 vCPUs (AMD EPYC).", "r²SCAN single point, 2 runs (18 atoms, spin-polarised): 3 s (24 k-points) and 3 s (36 k-points, light settings) on one H100 GPU.", "r²SCAN single point, 2 runs (18 atoms): 17 s (36 k-points, light settings) and 32 s (128 k-points) on 4 vCPUs (Intel Xeon).", "r²SCAN single point (18 atoms, 90 k-points): 6 s on 16 vCPUs (AMD EPYC).", "r²SCAN relaxation (18 atoms, 48 k-points, 6 steps): 61 s on 4 vCPUs (Intel Xeon Platinum 8259CL).", "r²SCAN single point with band energies (18 atoms, 75 k-points, bands at 89 k-points): 20 s on 16 vCPUs (Intel Xeon).", "r²SCAN single point with band energies, 2 runs (18 atoms, 75 k-points): 20 s (bands at 15 k-points) and 36 s (bands at 52 k-points) on 4 vCPUs (Intel Xeon 6975P-C).", "Together these used 19 vCPU-minutes and 6 s of an H100."]}}